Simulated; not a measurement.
{"formula": "NbC", "space_group": "P6_3/mmc", "property": "electric field gradients and quadrupole couplings", "method": {"name": "r²SCAN", "program": "dft", "known_error": "In our tests on 74 crystals, 83 quadrupole couplings of various elements lay typically 10% from the measured ones, and within 25% four times in five, though small ones can be far off."}, "notes": ["The gradients are for atoms at rest. Vzz is the tensor's principal value of largest size. A coupling is the size of eQVzz/h, for the isotope's tabulated quadrupole moment Q (Stone, IAEA, INDC(NDS)-0833, 2021). A site's number counts its element's sites in the structure's order."], "caution": "Some of these results are doubtful; see the notes after them.", "values": {"sites": {"Nb1": {"Vzz_1e21_V_per_m2": -0.46, "asymmetry": 0.0, "Vzz_axis": "along c", "isotope": "93Nb", "quadrupole_coupling_size_MHz": 3.59, "highest_NQR_line_MHz": 0.599}, "Nb2": {"Vzz_1e21_V_per_m2": -0.61, "asymmetry": 0.0, "Vzz_axis": "along c", "isotope": "93Nb", "quadrupole_coupling_size_MHz": 4.72, "highest_NQR_line_MHz": 0.787}, "C1": {"Vzz_1e21_V_per_m2": -0.39, "asymmetry": 0.0}, "C2": {"Vzz_1e21_V_per_m2": 0.52, "asymmetry": 0.0}}}, "structure": {"cell": {"a": 3.152, "c": 15.662}, "sites": [["Nb", "2b", 0, 0, 0.25], ["Nb", "4f", "1/3", "2/3", 0.0838], ["C", "2a", 0, 0, 0], ["C", "4f", "1/3", "2/3", 0.6646]], "relaxed_in": "r²SCAN", "starting_structure": "a calculated one from the Open Quantum Materials Database"}, "ground_state": {"method": "r²SCAN", "program": "dft", "energy_above_hull_meV_per_atom": 22, "magnetic_order": "none"}, "notes_on_the_results": {"notes": ["At Nb1, a coarser mesh of k-points changes the gradient by 13%.", "By Löwdin's projections, Nb1's d orbitals hold 3.99 electrons, and dxy + dx²−y² − (dxz + dyz)/2 − dz² is +0.09, with z along the axis of Vzz; Nb2's d orbitals hold 3.89 electrons, and dxy + dx²−y² − (dxz + dyz)/2 − dz² is 0.00, with z along the axis of Vzz. These counts move charge from anions to cations, so they compare only between sites with like neighbours, and to about 0.03 electron. A positive imbalance makes Vzz more positive, but uneven p orbitals, which aren't counted, often outweigh it.", "At C1 and C2, a coarser mesh of k-points may change the gradient by up to a quarter, or by 0.04 × 10²¹ V/m² where it is small.", "The remaining notes are on the crystal's structure and ground state.", "Another structure of this formula, a measured one (COD 9008682) in space group Fm-3m, lies 17 meV per atom below the crystal."]}, "run_times": {"this_property": ["r²SCAN single point with electric field gradients, 2 runs (12 atoms): 10 s (1,024 k-points) and 16 s (1,600 k-points) on 4 vCPUs (AMD EPYC).", "r²SCAN single point (12 atoms, 1,024 k-points): 16 s on 4 vCPUs (AMD EPYC).", "Together these used 2.8 vCPU-minutes."]}}